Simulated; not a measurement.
{"formula": "Bi10Mo3O24", "space_group": "C2", "property": "point defect", "of": {"defect": "Bi vacancy", "site": ["Bi", "4c", 0.2397, 0.4764, 0.8126]}, "method": {"name": "r²SCAN supercell at one k-point, searched from several starting structures in PBEsol, corrected for its size, and set against HSE06's band edges", "program": "VASP 6.6.1, with our DFT code for the band edges and the permittivity, and pydefect 0.10.1 for the correction", "known_error": "This sort of defect wasn't checked systematically, but donors' levels deeper than 0.1 eV were 0.4 eV from measured ones on average, and anion vacancies' 0.6 eV; formation energies were 0.5 eV off for Schottky and Frenkel pairs, nearly all in halides, and a like calculation of neutral oxygen vacancies was 0.8 eV off."}, "notes": ["Each charge's spin was chosen at a k-point that splits degenerate levels, and in PBEsol unless another came close there, so a higher one may be the true one. Only the nearest neighbours are listed, so longer bonds may be left out. In such a compound of Bi and Mo, HSE06's gap may be too wide as well as too narrow, and the levels' depths err with it. The edges' error also passes into the formation energies of charged states, and of those with a shallow or localised carrier.", "The remaining notes are on the crystal's structure and ground state.", "With spin–orbit coupling a gap in r²SCAN is usually too narrow, so it needn't be nearer the real one than the gap without."], "caution": "Some of these results are doubtful; see the notes after them.", "structure": {"cell": {"a": 23.734, "b": 5.658, "c": 8.729, "beta": 95.89}, "sites": [["Bi", "4c", 0.0367, 0.0003, 0.324], ["Bi", "4c", 0.0759, 0.5, 0.5907], ["Bi", "4c", 0.1483, 0.4789, 0.2475], ["Bi", "4c", 0.1929, 0.9182, 0.5458], ["Bi", "4c", 0.2397, 0.4764, 0.8126], ["Mo", "2a", 0, 0.5169, 0], ["Mo", "4c", 0.1265, 0.9575, 0.9251], ["O", "2b", 0, 0.2047, 0.5], ["O", "2b", 0, 0.7186, 0.5], ["O", "4c", 0.0102, 0.3472, 0.8353], ["O", "4c", 0.06, 0.6987, 0.0512], ["O", "4c", 0.0757, 0.892, 0.7666], ["O", "4c", 0.1029, 0.2669, 0.405], ["O", "4c", 0.1086, 0.1364, 0.0813], ["O", "4c", 0.1084, 0.7557, 0.4247], ["O", "4c", 0.171, 0.7153, 0.9892], ["O", "4c", 0.1757, 0.1386, 0.8372], ["O", "4c", 0.1757, 0.5725, 0.6438], ["O", "4c", 0.222, 0.7493, 0.3478], ["O", "4c", 0.2231, 0.2642, 0.313]], "relaxed_in": "r²SCAN", "starting_structure": "a calculated one from the Materials Project"}, "values": {"host_band_gap_eV": 3.82, "stable_charges": [1, -3], "further_charges_may_be_stable": true, "transition_levels": [{"charges": "+1/-3", "above_valence_band_eV": 1.6, "below_conduction_band_eV": 2.21}], "formation_energy_with_fermi_level_at_valence_band_top_eV": {"+1": 1.35, "0": 3.01, "-1": 4.77, "-3": 7.76}, "formation_energy_with_fermi_level_in_mid_gap_eV": 2.04, "growth_for_these_energies": {"favours_the_defect": "most", "chemical_potentials_from_elements_at_0_K_eV": {"Bi": -1.63}, "in_equilibrium_with": ["O₂ gas at 1000 K and 1 bar", "solid Bi₂MoO₆ from the Materials Project"]}, "opposite_growth": {"chemical_potentials_from_elements_at_0_K_eV": {"Bi": 0.0}, "in_equilibrium_with": ["elemental Bi"], "adds_to_formation_energy_eV": 1.63}, "unpaired_electrons": {"+1": 2, "-3": 0}, "capture_of_a_carrier": {"charge_before": 1, "captures": "electron", "zero_phonon_line_eV": 2.15, "relaxation_energy_eV": 1.39, "mean_phonon_energy_meV": 83, "huang_rhys_factor": null, "classical_barrier_to_nonradiative_capture_eV": 0.1, "emission_peak_if_radiative_eV": null, "emission_width_at_300_K_eV": null}}, "ground_state": {"method": "r²SCAN", "program": "our DFT code", "energy_above_hull_meV_per_atom": 0, "magnetic_order": "none"}, "notes_on_the_results": {"notes": ["Charges from +1 to −3 were calculated, in a supercell of 74 atoms whose images lie 10.4 Å apart. There, at one mean-value k-point, away from Γ, VASP relaxed 42 defect structures with PBEsol, and then, with r²SCAN, the best at each charge that the defect held. A relaxation stops, often at its first step in the second functional, once it is predicted to gain under 4 meV more in the first or 8 meV in the second, and that gain is counted. One that runs out of steps may have up to 50 meV left. The size correction (after Kumagai and Oba) uses a static permittivity of 24 to 39 by axis. Of three sites it is on the one that is lowest at a charge of −3, by 0.73 and 0.77 eV in PBEsol. Its other charges were started only there, and on another site its levels may differ. Of the five sites that Bi has, only three were calculated.", "Aligned by the mean electrostatic potential, HSE06's valence-band top lies 0.49 eV below r²SCAN's, and its conduction-band bottom 0.30 eV above r²SCAN's, whose gap is 3.03 eV with the supercell's settings. These values leave out spin–orbit coupling, which narrows the ground state's gap by 0.12 eV. Unless it is said below, a deep level stays put while those edges move, so its depth changes by that edge's shift.", "The level (+1/−3) takes more than one electron at once (negative U), and there the charge 0 lies 0.06 eV higher, −1 lies 0.22 eV higher and −2 lies 0.29 eV higher with its hole self-trapped (and its self-interaction taken out).", "At a charge of −3, its 4 nearest O (at first 2.08 to 2.46 Å away) move by up to 0.4 Å outwards. At a charge of +1, with two unpaired electrons and 96% of the atoms' spin on two O, one O atom nearby moves 1.3 Å towards the site, and then has 1 O at 1.23 Å, while one other O atom moves 1.1 Å towards the site.", "At a charge of −1 it or the atoms near it can rearrange, but the best such structure that was found misses being stable by 0.22 eV where it comes nearest: one O atom nearby moves 1.5 Å, and then has 1 O at 1.44 Å.", "At a charge of +1 the defect can capture an electron from the conduction-band bottom, which frees 2.15 eV. The atoms then move, by 5.9 amu^½ Å in mass-weighted distance, and give 1.39 eV to phonons, so the emission peaks at 0.76 eV. Of that relaxation, 0.29 eV is the correction for the cell's size, mostly for the ions' polarisation beyond it. The motion and its forces are only those within the cell. By the forces that set off that motion, the phonons' mean energy is 83 meV, and so the Huang–Rhys factor is 17. That makes the band 0.80 eV wide at half its height in the cold, and 0.83 eV at 300 K. The two states' parabolas cross 0.10 eV up, which is the classical barrier to capture without light. Any error in HSE06's gap passes into these energies. This capture is at the level (+1/0), 1.66 eV above the valence-band top and 2.15 eV below the conduction-band bottom. That isn't among the levels above, since the state at a charge of 0 misses being stable by 0.06 eV where it comes nearest. In that state, with one unpaired electron and 89% of the atoms' spin on two O, one O atom nearby moves 1.6 Å, and then has 1 O at 1.33 Å. Stiff modes rule the phonons' mean energy, and far softer ones the atoms' motion, so that Huang–Rhys factor can't be trusted. By these energies so much of what the capture frees goes to phonons that it would hardly give light, so its peak and width are only for information. The electron is taken from its band's edge, though by this method it first traps itself in this crystal, by 0.82 eV, which would lower the zero-phonon line by as much. In our tests in GaN, this method's emission peaks were 0.15 to 0.9 eV too low.", "At a charge of +1 at least one starting structure didn't settle, or rearranged the whole cell, and is left out. At a charge of −1 or above, the vacancy's holes can bond the anions around it in many ways. So further starting structures brought those anions together, or moved one towards the empty site. The most promising new structures, if any, were also relaxed in r²SCAN, and count where it finds them clearly lower. A still lower one isn't ruled out.", "With the Fermi level at the valence-band top, Mo on Bi's site and a distant vacancy of Mo together cost 1.6 eV less, so there this vacancy may turn into such a pair.", "With the Fermi level at the valence-band top, the formation energy is 6.45 eV at a charge of −2. By these runs that charge is never stable.", "O₂ is taken as no richer than at 1000 K and 1 bar, and all else is at 0 K. With the Fermi level less than 1.23 eV below the conduction-band bottom its energy is below zero, so it would form until it had pushed the Fermi level back.", "The remaining notes are on the crystal's structure and ground state.", "The ground state's band edges weren't searched for again with spin–orbit coupling, so its gap with that may be too wide.", "Without spin–orbit coupling, a wide gap in r²SCAN of an oxide of Bi is typically within about 10% of the measured edge of absorption."]}, "run_times": {"this_property": ["Our DFT code, r²SCAN single point (37 atoms, 25 k-points): 18 s on 16 vCPUs (AMD EPYC).", "Our DFT code, HSE06 single point with band energies (37 atoms, 15 k-points, bands at 4 k-points): 6.4 min on 16 vCPUs (AMD EPYC).", "Our DFT code, r²SCAN single point with band energies (37 atoms, 36 k-points, bands at 4 k-points): 24 s on 16 vCPUs (AMD EPYC).", "Our DFT code, r²SCAN DFPT Γ-point phonons, permittivity and Born charges with their ground state (37 atoms, 25 k-points, further k-points of its own for the field's response): 4.8 min on 16 vCPUs (AMD EPYC).", "Our DFT code, r²SCAN DFPT Γ-point phonons with their ground state (37 atoms, 80 k-points): 26 min on 16 vCPUs (AMD EPYC).", "pydefect, finite-size charge corrections, 51 runs: 2 to 8 s each on 4 vCPUs, summing to 2.4 min.", "Its runs, timed or not, include those on the perfect crystal, and any on an element, but not those behind its hull of competing phases."]}}